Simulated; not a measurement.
{"formula": "ZnFeSnO4", "space_group": "P4_122", "property": "band gap and magnetic moments under pressure", "method": {"name": "r²SCAN+U (U = 2.5 eV on Fe), from cells of slightly less and more volume with the shape and atoms relaxed, at 0 K", "program": "dft", "known_error": "In our tests of r²SCAN on nine mostly stiff crystals without moments, the gap's dE/d ln V was on average 1.0 eV from the measured one and its dE/dP 7 meV per GPa, though a soft crystal's error per GPa can be many times that, and those tests say nothing of a magnet's slopes."}, "notes": ["The slopes leave out spin–orbit coupling, which can change them.", "The remaining notes are on the crystal's structure and ground state.", "In our tests on oxides, the gap in r²SCAN with a U missed measured ones by 0.5 eV on average, and was about as often too wide as too narrow.", "r²SCAN+U can choose the wrong magnetic order, or give one to a crystal that really has none."], "caution": "Some of these results are doubtful; see the notes after them.", "values": {"gap_slope_with_pressure_meV_per_GPa": null, "gap_slope_with_log_volume_eV": null, "least_direct_gap_slope_with_log_volume_eV": -1.4, "log_moment_slope_with_log_volume": 0.03, "hydrostatic_bulk_modulus_GPa": 158}, "structure": {"cell": {"a": 6.215, "c": 8.613}, "sites": [["Zn", "4a", 0, 0.2319, 0], ["Fe", "4c", 0.2435, 0.2435, 0.375], ["Sn", "4b", 0.5, 0.2404, 0], ["O", "8d", 0.0189, 0.2572, 0.7565], ["O", "8d", 0.2579, 0.476, 0.9905]], "relaxed_in": "r²SCAN+U (U = 2.5 eV on Fe)", "starting_structure": "a calculated one from the Open Quantum Materials Database"}, "ground_state": {"method": "r²SCAN+U", "program": "dft", "energy_above_hull_meV_per_atom": 19, "band_gap_eV": 0.79, "band_gap_with_spin_orbit_eV": 0.79, "magnetic_order": "antiferromagnetic"}, "notes_on_the_results": {"notes": ["With 2% less and more volume (steps of 0.02 in ln V), and the shape and atoms relaxed, in the same magnetic order, the pressure changes by +3.30 and −3.01 GPa, which is a bulk modulus of 158 GPa. Each 1% of volume changes a by 0.24% and c by 0.51%.", "The r²SCAN+U gap changes by +17 meV when squeezed and by −4 meV when stretched. Those make no single slope. The squeezed side alone gives a dE/d ln V of −0.83 eV and the stretched side −0.20, and neither counts as a result.", "The least direct gap changes by +32 meV when squeezed and by −24 meV when stretched, so its dE/d ln V is −1.40 eV and its dE/dP is 8.9 meV per GPa.", "The integral of the spin density's size, which is 0.57 μB per atom, changes by −0.06% when squeezed and by +0.06% when stretched, so d ln m/d ln V is 0.03.", "The remaining notes are on the crystal's structure and ground state.", "The lowest calculated mixture of competing phases rests on the fitted energy of Fe, with which that metal's compounds are usually off by 0.1 eV for each of its atoms, and seldom by over 0.3. Alloys and other metal-rich compounds of Fe are left out in r²SCAN+U, and one of them might lower the mixture."]}, "run_times": {"this_property": ["r²SCAN+U relaxation in a fixed cell, 7 runs (28 atoms, 108 k-points, spin-polarised): from 66 s (4 steps) to 3.8 min (5 steps) on 16 vCPUs, summing to 18 min.", "r²SCAN+U single point with band energies, 3 runs (28 atoms, 108 k-points, bands at 20 k-points, spin-polarised): 46 s to 1.7 min each on 16 vCPUs, summing to 3.7 min.", "Together these used 5.9 vCPU-hours."]}}